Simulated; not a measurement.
{"formula": "YNb4N6", "space_group": "Cmcm", "property": "electric field gradients and quadrupole couplings", "method": {"name": "r²SCAN", "program": "dft", "known_error": "In our tests on 74 crystals, 83 quadrupole couplings of various elements lay typically 10% from the measured ones, and within 25% four times in five, though small ones can be far off."}, "notes": ["The gradients are for atoms at rest. Vzz is the tensor's principal value of largest size. A coupling is the size of eQVzz/h, for the isotope's tabulated quadrupole moment Q (Stone, IAEA, INDC(NDS)-0833, 2021). A site's number counts its element's sites in the structure's order."], "caution": "Some of these results are doubtful; see the notes after them.", "values": {"sites": {"Y": {"Vzz_1e21_V_per_m2": 6.88, "asymmetry": 0.51}, "Nb1": {"Vzz_1e21_V_per_m2": 2.51, "asymmetry": 0.05, "Vzz_axis": "towards a neighbouring N", "isotope": "93Nb", "quadrupole_coupling_size_MHz": 19.4, "highest_NQR_line_MHz": 3.23}, "Nb2": {"Vzz_1e21_V_per_m2": 3.39, "asymmetry": 0.46, "Vzz_axis": "at 48° to its shortest bond (to N)", "isotope": "93Nb", "quadrupole_coupling_size_MHz": 26.3, "highest_NQR_line_MHz": 4.3}, "N1": {"Vzz_1e21_V_per_m2": -1.33, "asymmetry": 0.17, "isotope": "14N", "quadrupole_coupling_size_MHz": 0.656, "highest_NQR_line_MHz": 0.519}, "N2": {"Vzz_1e21_V_per_m2": -1.55, "asymmetry": 0.46, "isotope": "14N", "quadrupole_coupling_size_MHz": 0.765, "highest_NQR_line_MHz": 0.663}, "N3": {"Vzz_1e21_V_per_m2": 1.76, "asymmetry": 0.05, "isotope": "14N", "quadrupole_coupling_size_MHz": 0.868, "highest_NQR_line_MHz": 0.661}, "N4": {"Vzz_1e21_V_per_m2": 0.31, "asymmetry": 0.91, "isotope": "14N", "quadrupole_coupling_size_MHz": 0.152, "highest_NQR_line_MHz": 0.148}}}, "structure": {"cell": {"a": 3.12, "b": 10.215, "c": 15.671}, "sites": [["Y", "4c", 0, 0.1543, 0.25], ["Nb", "8f", 0, 0.1015, 0.6314], ["Nb", "8f", 0, 0.3521, 0.5417], ["N", "4a", 0, 0, 0], ["N", "4c", 0, 0.8295, 0.25], ["N", "8f", 0, 0.2664, 0.0937], ["N", "8f", 0, 0.4625, 0.6582]], "relaxed_in": "r²SCAN", "starting_structure": "a calculated one from the Alexandria database"}, "ground_state": {"method": "r²SCAN", "program": "dft", "energy_above_hull_meV_per_atom": 36, "magnetic_order": "none"}, "notes_on_the_results": {"notes": ["By Löwdin's projections, Nb1's d orbitals hold 3.59 electrons, and dxy + dx²−y² − (dxz + dyz)/2 − dz² is +0.11, with z along the axis of Vzz; Nb2's d orbitals hold 3.85 electrons, and dxy + dx²−y² − (dxz + dyz)/2 − dz² is +0.15, with z along the axis of Vzz. These counts move charge from anions to cations, so they compare only between sites with like neighbours, and to about 0.03 electron. A positive imbalance makes Vzz more positive, but uneven p orbitals, which aren't counted, often outweigh it.", "At Y, N1, N2, N3 and N4, a coarser mesh of k-points may change the gradient by up to a quarter, or by 0.04 × 10²¹ V/m² where it is small.", "Where the asymmetry is near 1, Vzz's sign and axis say little."]}, "run_times": {"this_property": ["r²SCAN single point with electric field gradients, 2 runs (22 atoms): 12 s (384 k-points) and 28 s (768 k-points) on 16 vCPUs (Intel Xeon).", "r²SCAN single point (22 atoms, 384 k-points): 28 s on 16 vCPUs (Intel Xeon).", "Together these used 18 vCPU-minutes."]}}